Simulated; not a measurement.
{"material": "amorphous Zr₈₉Ti₁₁ oxide", "nominal_atomic_percent": {"O": 66.67, "Ti": 3.67, "Zr": 29.67}, "how_its_cells_were_made": "The learned potential PET-MAD-S 1.6 cooled 6 melts of about 100 atoms (starting temperature 3400 to 4200 K) at 75 to 92 K/ps, with its pressure corrected to DFT's, to 45% of their starting temperature, and then to 300 K in a few ps. VASP, in r²SCAN+rVV10 without spin, then relaxed each glass's atoms and volume at 0 K. Springs kept the hot anions from pairing. So fast a quench leaves more disorder than a real glass has, and the composition may really crystallise or unmix.", "cell": "Number 6 of 6. One cell's values scatter about the glass's.", "atoms_in_the_cell": {"O": 66, "Ti": 4, "Zr": 29}, "structure": {"method": "A learned potential's quench, last relaxed in r²SCAN+rVV10 by our DFT code.", "cubic_cell_side_angstrom": 10.711, "positions_angstrom": {"O": [[7.05, 6.94, 7.39], [2.87, 8.31, 10.26], [8.89, 10.65, 7.22], [7.05, 8.04, 0.3], [3.51, 0.26, 8.48], [6.13, 2.38, 8.21], [9.86, 9.27, 5.4], [6.46, 3.02, 0.27], [9.21, 3.88, 2.3], [5.05, 4.63, 7.29], [9.48, 5.81, 10.09], [3.77, 3.75, 9.51], [10.02, 1.28, 1.65], [1.17, 4.62, 10.31], [3.79, 1.42, 0.65], [2.27, 1.82, 3.53], [8.2, 8.7, 3.39], [8.94, 8.35, 8.86], [5.76, 8.55, 3.27], [1.92, 4.83, 5.85], [9.1, 6.88, 6.03], [9.55, 3.34, 10.6], [1.66, 8.65, 7.11], [0.05, 8.63, 2.81], [5.64, 6.12, 1.56], [5.41, 6.08, 9.55], [0.4, 7.76, 10.54], [1.63, 1.67, 10.15], [4.36, 5.86, 4.25], [5.59, 0.86, 5.87], [7.0, 0.6, 1.54], [3.09, 6.34, 8.11], [4.47, 8.13, 5.99], [3.64, 7.6, 1.81], [1.33, 3.28, 8.05], [9.2, 9.62, 0.56], [8.38, 1.01, 10.17], [4.93, 0.57, 3.4], [0.22, 0.27, 3.82], [4.94, 8.48, 8.58], [0.47, 6.06, 7.92], [10.1, 1.85, 8.52], [7.83, 4.36, 8.49], [7.38, 5.66, 3.48], [6.91, 3.02, 2.92], [6.66, 10.52, 8.6], [4.86, 3.15, 4.58], [1.02, 10.26, 9.07], [10.07, 5.29, 4.3], [1.09, 3.39, 1.84], [3.35, 2.39, 6.73], [2.42, 8.86, 3.66], [8.28, 0.5, 3.95], [3.23, 10.42, 5.8], [4.22, 3.63, 1.83], [0.82, 7.26, 5.06], [10.21, 2.61, 4.48], [9.13, 6.77, 1.74], [6.76, 9.33, 5.98], [7.14, 4.57, 5.67], [9.71, 4.45, 6.75], [8.02, 2.2, 6.13], [1.06, 6.29, 2.1], [5.01, 9.75, 0.23], [0.82, 0.63, 6.27], [1.39, 10.18, 0.96]], "Ti": [[9.29, 7.58, 10.47], [8.07, 5.42, 7.0], [0.57, 2.06, 3.06], [0.39, 5.68, 6.02]], "Zr": [[4.05, 7.75, 3.92], [1.3, 9.38, 5.3], [8.59, 3.91, 4.25], [10.53, 0.54, 10.32], [3.63, 1.46, 4.89], [4.84, 7.62, 0.08], [1.68, 8.13, 1.58], [5.31, 1.8, 1.86], [10.53, 5.05, 1.18], [6.55, 10.22, 4.21], [5.01, 6.83, 7.48], [5.97, 2.93, 6.26], [2.99, 10.48, 10.41], [8.0, 1.42, 8.19], [7.19, 7.21, 2.26], [2.93, 4.33, 7.52], [4.84, 9.98, 7.16], [2.6, 3.24, 0.42], [1.55, 7.62, 8.72], [7.04, 10.07, 10.54], [5.8, 4.08, 9.4], [9.51, 10.14, 2.56], [9.81, 7.29, 3.97], [8.25, 2.5, 1.14], [9.63, 0.82, 5.51], [5.44, 4.69, 3.12], [8.42, 8.62, 6.92], [1.72, 1.28, 7.9], [10.32, 4.13, 8.87]]}}, "density": {"method": "The volume that VASP's r²SCAN+rVV10 gave after the learned potential's quench.", "known_error": "It was 4% from the measured density (root mean square) in 45 oxide glasses and dense films.", "g_per_cm3": 5.26}, "thermal_conductivity": {"method": "Calculated by the harmonic theory of Allen and Feldman, in r²SCAN+rVV10 without spin, by our plane-wave PAW DFT code. That relaxed the cell's atoms again at its volume, to 0.003 eV/Å, and found its force constants by perturbation theory, at 500 eV and Γ. They were interpolated to 4×4×4 wavevectors, with the long-ranged forces of the Born charges. A mode's diffusivity sums its couplings to the others by the heat flux, and we gave that sum's delta function a Gaussian's standard deviation of 1.1 meV, which is four spacings of the lower half of the modes. The modes have Bose–Einstein statistics, and the structure is frozen at every temperature. Anharmonicity, the long free paths of sound waves, any electrons' heat and a film's interfaces are left out.", "known_error": "It usually reads low, and it failed its check on films. For about 55 bulk oxide glasses at room temperature, it gave a median 0.8 of the measured value, and 0.65 to 1.1 for eight in ten. About a quarter of those were measured as diffusivities, which we multiplied by our own heat capacities. For 19 oxide and nitride films the median was 0.8 too, but that range was 0.5 to 1.6, and it predicted the changes between one laboratory's films no better than assuming none. In–Zn and In–Ga–Zn oxides read 0.45 to 0.75, and no oxide of Hf or Zr could be checked. Other temperatures are nearly unchecked, and the cold values can be much lower still, as Si₃N₄'s was at 100 K.", "at_300_k_w_per_m_k": 1.04, "along_x_y_and_z_at_300_k_w_per_m_k": [1.08, 1.06, 0.992], "by_temperature_w_per_m_k": {"100 K": 0.505, "150 K": 0.718, "200 K": 0.867, "250 K": 0.97, "300 K": 1.04, "400 K": 1.13, "500 K": 1.18, "600 K": 1.21}}, "dielectric_response": {"method": "Perturbation theory in r²SCAN+rVV10 by our DFT code, on a shifted 2×2×2 mesh, with the ions' part from the harmonic modes at Γ. One soft mode can dominate that part in a cell.", "known_error": "These weren't themselves checked against measurements. In 356 oxide cells both constants were a median 2% above those of a method in VASP, whose static constant erred by about 25% against measured oxides. That one was 1.6 to 1.8 times too high for five of nine films with much La or Zr, and only 0.4 to 0.6 of the four highest measured constants, those of Nb₂O₅, SrTa₂O₆, LaLuO₃ and a bismuth borate.", "electronic_dielectric_constant": 4.8, "static_dielectric_constant": 25.4, "mean_born_charges_e": {"O": -2.6, "Ti": 4.78, "Zr": 5.26}}, "run_times": ["r²SCAN+rVV10 relaxation, perturbation theory with a field and Allen–Feldman sums in our DFT code (99 atoms): 529 s on 16 vCPUs (AMD EPYC)."]}